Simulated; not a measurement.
{"formula": "TiTa2W", "space_group": "Fm-3m", "property": "optical response and colour of a metal", "method": {"name": "r²SCAN", "program": "dft", "known_error": "In our tests on 21 metals, its reflectance near 633 nm missed the measured one by 4 percentage points in the median, but by 19 to 28 in copper, TiN and AuAl₂, and in an earlier test by 38 in VN."}, "notes": ["The spectrum is that of independent particles, without local fields or spin–orbit coupling. The free electrons' damping isn't calculated, but taken as 0.1 eV. The transitions between bands are smeared by 0.1 eV, and their lifetimes, which would smooth peaks and dips, are left out.", "A reflectance is a flat surface's at normal incidence, and the colour is that of its mirror reflection in daylight. They and ε are means over polarisations. The film is free-standing and has that mean ε, and the sunlight is AM1.5G. The sphere is far smaller than the wavelength, and a value for a range is a mean over photon energy. The dip is the lowest clear local minimum from 390 to 750 nm, and its place is only rough.", "These are the figures of the magnetic order that is given, and can change much with that order. The plasma energy and colour can be far off if the moments are false.", "The lowest plasmon is taken as the first energy at which ε₁ rises through zero with an ε₂ under 2, or under 5 if that zero is sharp. The strongest peak of energy loss can lie far higher. Over 8 eV ε₁ often grazes zero, so the plasmon can be many eV wide, and another zero could have counted. Its energy hasn't been tested against measurement.", "The remaining notes are on the crystal's structure and ground state.", "r²SCAN can give a metal moments that are too large, or that the real one lacks, and can choose the wrong order."], "caution": "The crystal's structure or ground state is in some doubt; see the notes after the results.", "values": {"unscreened_plasma_energy_of_free_electrons_eV": 5.77, "lowest_plasmon_eV": 14.51, "interband_onset_eV": null, "reflectance_percent": {"450 nm": 45, "550 nm": 42, "633 nm": 47, "650 nm": 49}, "permittivity_at_633_nm": {"ε1": -1.2, "ε2": 12}, "dip_in_reflectance": {"wavelength_nm": 530, "reflectance_percent": 42}, "interband_ε2": {"0.5 eV": 108, "0.75 eV": 56, "1 eV": 26, "1.25 eV": 14, "1.5 eV": 11, "2 eV": 11, "3 eV": 17, "5 eV": 17}, "plasmonic_quality_−ε1/ε2_at_633_nm": 0.1, "colour_CIELAB": {"L*": 72, "a*": 4, "b*": -2, "C*": 4}, "sunlight_absorbed_by_an_opaque_piece_percent": 36, "daylight_through_a_10_nm_film_percent": 34, "absorption_of_a_small_sphere_in_water_um2_per_um3": {"400 to 700 nm": 15, "700 to 1350 nm": 5.7}, "mean_interband_ε2_from_800_to_2500_nm": 36}, "structure": {"cell": {"a": 6.493}, "sites": [["Ti", "4a", 0, 0, 0], ["Ta", "8c", 0.25, 0.25, 0.25], ["W", "4b", 0.5, 0.5, 0.5]], "relaxed_in": "r²SCAN", "starting_structure": "a calculated one from the Alexandria database"}, "ground_state": {"method": "r²SCAN", "program": "dft", "energy_above_hull_meV_per_atom": 41, "magnetic_order": "antiferromagnetic", "kind_of_order_is_decided_in_this_method": false}, "notes_on_the_results": {"notes": ["The mean ε₁ first rises through zero at 2.02 eV, but with an ε₂ of 12 that is too damped to count as a plasmon. The lowest zero that is sharp, or has little loss, is the plasmon at 14.51 eV.", "Up to 8 eV, the mean ε₂ of the transitions between bands has a local peak of 19 at 4.5 eV. It is already over 1 at 0.3 eV, the lowest energy that is looked at, so no onset is given. A clear window, in which it stays under 1 just above the plasmon, is looked for only where the plasmon lies under 5 eV.", "Between 0.5 and 5 eV, a small sphere of it in water absorbs with its most prominent peak at 1.92 eV, where its cross-section for each volume is 18 μm² per μm³ and ε is −1.9 + 11i for the polarisation that absorbs most. By 5 eV that cross-section has risen further, to 31. The sphere's plasmon needs ε₁ near −3.5 and a small ε₂.", "The remaining notes are on the crystal's structure and ground state.", "The magnetic order is undecided, since the lowest states are too close to rank with confidence.", "In its magnetic order, a distortion strains the crystal by up to 0.8%, which is averaged out in the structure that is given."]}, "run_times": {"this_property": ["r²SCAN single point with independent-particle optics (8 atoms, 1,728 k-points, 135 bands, k·p interpolation between the k-points, spin-polarised): 1.9 min on 16 vCPUs (AMD EPYC)."]}}